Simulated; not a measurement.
{"formula": "Zn2FeAl3O8", "space_group": "R-3m", "property": "phonon spectrum", "method": {"name": "harmonic phonons by finite displacements in r²SCAN+U", "program": "The DFT code for the forces and phonopy 4.13 for the interpolation, with our own scripts for the force constants and sums", "known_error": "In our tests of r²SCAN on magnetic insulators, mostly with a U, the highest optical frequency at Γ, without any longitudinal shift, was typically 1% from the measured one and at worst 35% (17 crystals), and the entropy, which lacks the spins' part, up to 22% too low (4)."}, "notes": ["The force constants are from frozen waves at 4 distinct wavevectors, on a superlattice that is at least 11 Å across.", "The LO–TO splitting is from Born charges and ε∞ found by perturbation theory with PBEsol+U, on the crystal as relaxed in PBEsol+U, with a U of 3.5 eV on Fe, so the longitudinal modes and the highest frequency are less sure than the rest.", "The optical frequencies at Γ are without the shift of the longitudinal modes.", "The sums over the modes are given whether or not the crystal survives to each temperature, and leave out anharmonicity, thermal expansion and the spins' part.", "An instability between the calculated wavevectors could be missed, as could a weak one to a uniform strain.", "The Debye temperature is that of a Debye spectrum with the same mean frequency, and can lie far from the usual one, which rests on the sound waves.", "The dispersion's lines are in the reciprocal axes of the conventional cell, and run from Γ up to the wave that doubles the primitive cell. A point with * is interpolated, which is least sure for the lowest branches, and can make a real mode imaginary. At ζ = 0 the longitudinal modes have their shift for that direction.", "Wavevectors q are in the reciprocal axes of the conventional cell.", "The remaining notes are on the crystal's structure and ground state.", "In our tests on oxides, the gap in r²SCAN with a U missed measured ones by 0.5 eV on average, and was about as often too wide as too narrow.", "r²SCAN+U can choose the wrong magnetic order, or give one to a crystal that really has none."], "structure": {"cell": {"a": 5.745, "c": 14.334}, "sites": [["Zn", "6c", 0, 0, 0.3743], ["Fe", "3a", 0, 0, 0], ["Al", "9d", 0.5, 0, 0.5], ["O", "6c", 0, 0, 0.2364], ["O", "18h", 0.1516, 0.8484, 0.0927]], "relaxed_in": "r²SCAN+U (U = 2.5 eV on Fe)", "starting_structure": "a calculated one, made by putting other elements into a structure from the Materials Project or the Crystallography Open Database and relaxing it with the learned potential PET-OMat"}, "values": {"has_imaginary_modes": false, "highest_frequency_cm-1": 789, "optical_frequencies_at_gamma_cm-1": [183, 183, 184, 189, 189, 189, 212, 212, 248, 350, 350, 356, 356, 361, 389, 408, 408, 441, 441, 463, 463, 471, 473, 496, 496, 498, 498, 512, 581, 581, 614, 622, 622, 623, 636, 636, 640, 730, 745], "highest_longitudinal_frequency_at_gamma_cm-1": 767, "frequencies_at_zone_boundary_cm-1": {"q = (1/2, 0, 1/2)": [108, 114, 145, 149, 171, 188, 189, 208, 218, 238, 317, 323, 326, 330, 386, 394, 396, 396, 406, 408, 416, 426, 445, 470, 471, 479, 495, 525, 537, 539, 550, 558, 564, 604, 611, 614, 614, 619, 693, 715, 742, 751], "q = (0, 0, 3/2)": [118, 118, 136, 136, 175, 199, 218, 218, 244, 255, 255, 311, 326, 336, 336, 364, 364, 379, 442, 442, 445, 445, 461, 465, 465, 489, 489, 518, 518, 521, 560, 560, 563, 608, 617, 617, 619, 619, 671, 729, 730, 789], "q = (0, 1/2, 1)": [140, 141, 147, 163, 182, 186, 188, 220, 236, 268, 312, 323, 330, 345, 350, 375, 381, 396, 396, 412, 431, 437, 440, 482, 485, 490, 492, 522, 534, 535, 577, 586, 588, 595, 605, 621, 621, 634, 678, 688, 721, 737]}, "dispersion_cm-1": {"(ζ, 0, 0)": {"ζ = 0": [0, 0, 0, 183, 184, 184, 189, 189, 189, 212, 223, 248, 350, 355, 356, 356, 361, 389, 408, 408, 441, 441, 463, 471, 473, 485, 496, 496, 498, 512, 580, 581, 593, 614, 622, 623, 636, 636, 640, 730, 740, 745], "ζ = 3/4*": [104, 135, 150, 164, 170, 180, 218, 220, 230, 240, 262, 270, 331, 348, 373, 380, 387, 388, 414, 422, 441, 444, 454, 472, 472, 481, 482, 515, 524, 538, 556, 570, 577, 596, 603, 613, 618, 638, 686, 723, 737, 748], "ζ = 3/2": [140, 141, 147, 163, 182, 186, 188, 220, 236, 268, 312, 323, 330, 345, 350, 375, 381, 396, 396, 412, 431, 437, 440, 482, 485, 490, 492, 522, 534, 535, 577, 586, 588, 595, 605, 621, 621, 634, 678, 688, 721, 737]}, "(ζ, ζ, 0)": {"ζ = 0": [0, 0, 0, 183, 184, 184, 189, 189, 189, 212, 223, 248, 350, 355, 356, 356, 361, 389, 408, 408, 441, 441, 463, 471, 473, 485, 496, 496, 498, 512, 580, 581, 593, 614, 622, 623, 636, 636, 640, 730, 740, 745], "ζ = 1/3*": [121, 153, 154, 157, 171, 188, 188, 223, 229, 271, 290, 295, 346, 360, 366, 381, 398, 403, 409, 413, 415, 417, 450, 460, 487, 504, 509, 513, 519, 523, 556, 580, 583, 590, 606, 612, 625, 639, 679, 718, 720, 739], "ζ = 1/2": [140, 141, 147, 163, 182, 186, 188, 220, 236, 268, 312, 323, 330, 345, 350, 375, 381, 396, 396, 412, 431, 437, 440, 482, 485, 490, 492, 522, 534, 535, 577, 586, 588, 595, 605, 621, 621, 634, 678, 688, 721, 737]}, "(0, 0, ζ)": {"ζ = 0": [0, 0, 0, 183, 183, 184, 189, 189, 192, 212, 212, 248, 350, 350, 356, 356, 361, 408, 408, 441, 441, 455, 463, 463, 471, 473, 496, 496, 498, 498, 558, 581, 581, 622, 622, 623, 636, 636, 640, 728, 745, 767], "ζ = 3/4*": [73, 73, 148, 161, 161, 181, 215, 215, 217, 224, 224, 246, 345, 345, 361, 361, 370, 415, 422, 422, 446, 446, 463, 463, 467, 492, 492, 498, 507, 507, 565, 573, 573, 601, 613, 613, 633, 633, 665, 725, 741, 778], "ζ = 3/2": [118, 118, 136, 136, 175, 199, 218, 218, 244, 255, 255, 311, 326, 336, 336, 364, 364, 379, 442, 442, 445, 445, 461, 465, 465, 489, 489, 518, 518, 521, 560, 560, 563, 608, 617, 617, 619, 619, 671, 729, 730, 789]}}, "density_of_states": {"bin_width_cm-1": 40, "percent_of_modes": [0, 0, 2, 6, 8, 6, 3, 3, 5, 9, 9, 8, 8, 6, 8, 10, 1, 3, 5, 0]}, "mean_frequency_cm-1": 425, "mean_frequency_by_element_cm-1": {"Zn": 198, "Fe": 272, "Al": 418, "O": 504}, "debye_temperature_of_the_mean_frequency_K": 816, "widest_gap_cm-1": 0, "zero_point_energy_meV_per_atom": 79.1, "vibrational_free_energy_meV_per_atom": {"50 K": 79, "100 K": 78, "200 K": 73, "298 K": 62, "600 K": -7, "1000 K": -152}, "vibrational_entropy_J_per_K_mol_atoms": {"50 K": 0.4, "100 K": 2.3, "200 K": 8.2, "298 K": 14.2, "600 K": 28.5, "1000 K": 40.5}, "isochoric_heat_capacity_J_per_K_mol_atoms": {"50 K": 1.2, "100 K": 4.9, "200 K": 12.6, "298 K": 17.5, "600 K": 22.6, "1000 K": 24.1}, "isochoric_specific_heat_at_298_K_J_per_g_K": 0.619, "mean_on_site_force_constant_N_per_m": {"Zn": 186, "Fe": 304, "Al": 314, "O": 259}, "rms_displacement_along_one_axis_at_298_K_Å": {"Zn": 0.066, "Fe": 0.061, "Al": 0.059, "O": 0.063}, "rms_displacement_along_one_axis_at_0_K_Å": {"Zn": 0.039, "Fe": 0.037, "Al": 0.042, "O": 0.049}, "rms_displacement_by_axis_at_298_K_Å": {"Zn": {"c": 0.067, "perpendicular to c": 0.066}, "Fe": {"c": 0.051, "perpendicular to c": 0.066}, "Al": {"c": 0.061, "perpendicular to c": 0.058}, "O": {"c": 0.064, "perpendicular to c": 0.063}}}, "ground_state": {"method": "r²SCAN+U", "program": "dft", "energy_above_hull_meV_per_atom": 10, "magnetic_order": "antiferromagnetic"}, "notes_on_the_results": {"notes": ["The zone's boundary is listed only where a wave doubles the cell. The softest mode there has 36% of its kinetic energy on Fe, 33% on Zn and 21% on O, and moves the atoms mostly perpendicular to c. Fe moves furthest.", "The spectrum has no gap wider than 6 cm⁻¹.", "The forces are those of its calculated antiferromagnetic order at 0 K."]}, "run_times": {"this_property": ["r²SCAN+U single point (28 atoms, 64 k-points, spin-polarised): 25 s on 4 vCPUs (AMD EPYC).", "r²SCAN+U single point, 48 runs (spin-polarised): from 13 s (28 atoms, 64 k-points) to 45 s (56 atoms, 32 k-points) on 16 vCPUs (AMD EPYC), summing to 21 min.", "PBEsol+U single point (28 atoms, 32 k-points, spin-polarised): 12 s on 4 vCPUs (AMD EPYC).", "PBEsol+U single point (28 atoms, 196 k-points, spin-polarised): 8 s on 16 vCPUs (AMD EPYC).", "PBEsol+U relaxation (28 atoms, 32 k-points, spin-polarised, 5 steps): 8 s on 16 vCPUs (AMD EPYC).", "PBEsol+U single point with band energies, 2 runs (28 atoms, 196 k-points, spin-polarised): 12 s (bands at 22 k-points) and 17 s (bands at 40 k-points) on 16 vCPUs (AMD EPYC).", "PBEsol+U DFPT permittivity and Born charges with their ground state (28 atoms, 64 k-points, further k-points of its own for the field's response, spin-polarised): 36 s on 16 vCPUs (AMD EPYC).", "phonopy, phonon spectrum and thermal properties from given force constants (14 atoms): 9 s on 4 vCPUs (AMD EPYC).", "phonopy, phonon density of states from given force constants (14 atoms): 5 s on 4 vCPUs (AMD EPYC).", "phonopy, phonon dispersion from given force constants (14 atoms): 2 s on 4 vCPUs (AMD EPYC).", "Together these used 5.9 vCPU-hours."]}}